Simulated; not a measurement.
{"formula": "Co4NiRh2Pt2", "space_group": "C2/m", "property": "band gap", "method": {"name": "HSE06, without phonons or spin–orbit coupling", "program": "dft", "known_error": "In our tests HSE06 closed several narrow gaps, of up to 0.3 eV, and an optical one of 0.75 eV. A zero can also be false where the real crystal has a lower symmetry."}, "notes": ["The remaining notes are on the crystal's structure and ground state.", "r²SCAN puts the magnetic metals Cr, Fe and Co too low in energy beside many of their compounds, so one that has been made can seem unstable, most of all where that element is among its competing phases.", "The magnetic orders were compared without spin–orbit coupling, which is strong on Rh, and can change which is lowest.", "r²SCAN can give a metal moments that are too large, or that the real one lacks, and can choose the wrong order."], "structure": {"cell": {"a": 11.194, "b": 3.663, "c": 5.902, "beta": 108.39}, "sites": [["Co", "4i", 0.2234, 0, 0.3452], ["Co", "4i", 0.4416, 0, 0.6619], ["Ni", "2a", 0, 0, 0], ["Rh", "4i", 0.1114, 0, 0.654], ["Pt", "4i", 0.3404, 0, 0.9923]], "relaxed_in": "r²SCAN", "starting_structure": "a calculated one from the Alexandria database"}, "values": {"band_gap_eV": 0.0}, "ground_state": {"method": "r²SCAN", "program": "dft", "energy_above_hull_meV_per_atom": 47, "band_gap_eV": 0.0, "band_gap_with_spin_orbit_eV": 0.0, "magnetic_order": "ferromagnetic"}, "notes_on_the_results": {"notes": ["Neither spin has a gap at the Fermi level in HSE06."]}, "run_times": {"this_property": ["HSE06 single point with band energies (9 atoms, 135 k-points, bands at 14 k-points, spin-polarised): 3.4 min on 16 vCPUs (Intel Xeon).", "HSE06 single point (9 atoms, 135 k-points, spin-polarised): 2.6 min on 16 vCPUs (Intel Xeon).", "Together these used 96 vCPU-minutes."]}}